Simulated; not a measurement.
{"formula": "CaCoIn6", "space_group": "P4/mmm", "property": "magnetic ground state among collinear orders", "method": {"name": "r²SCAN", "program": "dft", "known_error": "On metals of V to Ni other than oxides and halides in our tests, it told rightly whether a magnet has a net moment or is an antiferromagnet in 82 of 96, made strong magnets' net moments 14% too large on average, and gave moments to 13 of 22 that have no magnetic order. Its competing phases and elements may have used any of our builds. Put on one zero, their energies agreed within 0.13 meV per atom in nine of ten, but about one magnetic run in fifty ended in another state."}, "notes": ["The moments are spins alone, and a site's is that within a sphere whose radius is about 0.4 of its atom's shortest bond.", "r²SCAN puts the magnetic metals Cr, Fe and Co too low in energy beside many of their compounds, so one that has been made can seem unstable, most of all where that element is among its competing phases.", "Plain r²SCAN's moments in the antiferromagnetic metals that we tested were about right where the measured ones are large, but 1 to 2 μB too high where those are about 2 μB or less. Plain r²SCAN also gives moments, small or large, to many metals that have no magnetic order."], "caution": "Some of these results are doubtful; see the notes after them.", "structure": {"cell": {"a": 4.44, "c": 9.842}, "sites": [["Ca", "1a", 0, 0, 0], ["Co", "1b", 0, 0, 0.5], ["In", "2h", 0.5, 0.5, 0.1416], ["In", "4i", 0, 0.5, 0.3462]], "relaxed_in": "r²SCAN", "starting_structure": "a guess, made by putting other elements into a known structure and scaling its cell"}, "values": {"magnetic_order": "antiferromagnetic", "kind_of_order_is_decided_in_this_method": true, "net_moment_μB_per_formula_unit": 0.0, "site_moments_μB": {"Co": [0.8, -0.8]}, "list_of_orders": [{"order": "the ground state's order (spins opposed in all of the Co–Co pairs at 4.42 Å and all at 9.90 Å)", "energy_meV_per_magnetic_atom": -2.1}, {"order": "no moments", "energy_meV_per_magnetic_atom": 0}]}, "ground_state": {"method": "r²SCAN", "program": "dft", "energy_above_hull_meV_per_atom": 76}, "notes_on_the_results": {"notes": ["By their coarse meshes of k-points, the list's energies can be several meV off.", "Spins are opposed in all of the Co–Co pairs at 4.44 Å and in none at 6.28 Å. The spins form alternating (111) layers, 3.0 Å apart. Only some starts reach its moments, and DFT often gives such a metal moments that the real one lacks, so this one's may not be real.", "This is the lowest state found from 13 collinear starts. The list's distances and energies, per Co, are from rougher runs with fewer k-points, on the structure relaxed from parallel spins. With the two compared states relaxed and with the full k-points, this state lies 9.0 meV per Co below the state without moments."]}}